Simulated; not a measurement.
{"formula": "Sr2Ga", "space_group": "C2/m", "property": "Bader charges", "method": {"name": "r²SCAN, with Bader's analysis of the density", "program": "our DFT code", "known_error": "In our tests on over 100 crystals, our DFT code's and VASP's mean charges of an element differed by 0.01 e in the median, and by about 0.3 e at most, in perchlorates, where our DFT code's match a calculation with all the electrons."}, "notes": ["Sites are numbered by element in the order of the structure's list, and are given only where an element's atoms differ by 0.05 e or more.", "A Bader charge is not an oxidation state: in a salt it's usually smaller, and in an alloy it also counts how the atoms share the space.", "Our own script averages the atoms' charges, and gives any maximum of the density on a bond between two like atoms of a non-metal or metalloid to those atoms.", "Electrons between the atoms, as in an electride, count as an atom's unless the density has a maximum there."], "values": {"mean_charges_e": {"Sr": 0.98, "Ga": -1.97}, "charges_of_unlike_sites_e": {"Sr1": 1.17, "Sr2": 0.79}, "mean_basin_volumes_Å3": {"Sr": 32.9, "Ga": 52.8}}, "structure": {"cell": {"a": 13.764, "b": 4.707, "c": 9.013, "beta": 125.63}, "sites": [["Sr", "4i", 0.0727, 0, 0.366], ["Sr", "4i", 0.3121, 0, 0.9024], ["Ga", "4i", 0.3933, 0, 0.3446]], "relaxed_in": "r²SCAN", "starting_structure": "a calculated one from the Alexandria database"}, "ground_state": {"method": "r²SCAN", "program": "our DFT code", "energy_above_hull_meV_per_atom": 55, "magnetic_order": "none"}, "notes_on_the_results": {"notes": ["The remaining notes are on the crystal's structure and ground state.", "Another structure of this formula, one from Alexandria in space group C2/m too but with its atoms arranged differently, lies 47 meV per atom below the crystal."]}, "run_times": {"this_property": ["Our DFT code, r²SCAN single point with Bader charges (6 atoms, 432 k-points): 11 s on 16 vCPUs (Intel Xeon)."]}}